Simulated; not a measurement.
{"formula": "C4H3NO4S4", "space_group": "P2_1/c", "property": "refractive index and optical absorption", "method": {"name": "r²SCAN+rVV10 by independent particles, moved to HSE06's gap, without excitons, local fields, phonons or spin–orbit coupling", "program": "dft", "known_error": "In our tests on three crystals of molecules or rare-gas atoms the refractive index was 6 to 9% too high, partly because their relaxed cells are denser than the measured ones."}, "notes": ["Local fields, which are strong in a molecule or a molecular ion, would lower the index most along its bonds, and can halve the birefringence, though they hardly changed a carbonate's.", "The onsets rest on HSE06's gap, which is too narrow in such crystals, and leave out excitons, which lower a real edge and so take back much of that error, or reverse it. In our two tests, that gap lay 0.3 and 0.4 eV above the measured edge of absorption.", "Coordinates of k are in the reciprocal axes of the conventional cell."], "caution": "The crystal's structure or ground state is in some doubt; see the notes after the results.", "values": {"refractive_index_at_long_wavelengths": 2.02, "electronic_permittivity": 4.1, "refractive_index_at_589_nm": 2.4, "refractive_index_at_589_nm_by_polarisation": {"at 39° from c": 1.81, "at 34° from a": 2.6, "along b": 2.7}, "birefringence_at_long_wavelengths": 0.503, "birefringence_at_589_nm": 0.887, "abbe_number": null, "onset_of_direct_absorption_at_1_per_μm_eV": 2.24, "onset_above_band_gap_eV": 0.23, "onset_of_direct_absorption_at_10_per_μm_eV": 2.24, "direct_absorption_at_589_nm_per_μm": 0, "efficiency_of_an_ideal_solar_cell_0.5_μm_thick_by_direct_absorption_percent": 15.5}, "structure": {"cell": {"a": 6.689, "b": 16.054, "c": 7.478, "beta": 94.39}, "sites": [["C", "4e", 0.0065, 0.0366, 0.2448], ["C", "4e", 0.0279, 0.6793, 0.3205], ["C", "4e", 0.0889, 0.1094, 0.1646], ["C", "4e", 0.1722, 0.5525, 0.1817], ["H", "4e", -0.0011, 0.7424, 0.3617], ["H", "4e", 0.2709, 0.5107, 0.1173], ["H", "4e", 0.4489, 0.2166, 0.8347], ["O", "4e", 0.1637, 0.1388, 0.6616], ["O", "4e", 0.3231, 0.2402, 0.4817], ["O", "4e", 0.4378, 0.0955, 0.4849], ["O", "4e", 0.4888, 0.6807, 0.7563], ["N", "4e", 0.3304, 0.5073, 0.6236], ["S", "4e", 0.1575, 0.5495, 0.7302], ["S", "4e", 0.2319, 0.6548, 0.2101], ["S", "4e", 0.3108, 0.0893, 0.0727], ["S", "4e", 0.3488, 0.1618, 0.5835]], "relaxed_in": "r²SCAN+rVV10", "starting_structure": "a measured one from the Crystallography Open Database"}, "ground_state": {"method": "r²SCAN+rVV10", "program": "dft", "energy_above_hull_meV_per_atom": 290, "magnetic_order": "none"}, "notes_on_the_results": {"notes": ["Every transition is moved up by 0.60 eV, which makes the least direct gap 2.24 eV, as in HSE06. The band gap in HSE06 is 2.01 eV, and without phonons nothing is absorbed between the two.", "The transition across r²SCAN+rVV10's least direct gap, at a point near k = (0.49, 0.01, −0.41), is weak: its Kane energy 2|p|²/m is 0.33 eV, as a mean over polarisations. Several states lie at each end, and the Kane energy is summed over those at one end. The first transition at that point whose mean Kane energy is 1 eV or more lies 1.46 eV higher. But absorption is strong just above that gap, so the transition across the least direct gap doesn't describe the edge.", "The polarisations' onsets lie close together: their spread, from where one reaches 1 per μm to where all do, is 0.07 eV.", "Up to 9 eV, the mean ε₂, smoothed by 0.1 eV, has 6 peaks, of which the lowest in energy and the most prominent are 2.9 at 2.4 eV, 4.0 at 3.7 eV, 3.3 at 6.4 eV and 2.4 at 7.6 eV.", "The mean index doesn't rise from 656 nm to 486, where it is 2.23 and 1.94, so it has no Abbe number.", "Sunlight (AM1.5G) offers 14.4 mA/cm² above the band gap of 2.01 eV, of which a film 500 nm thick on a mirror, with no reflection at its front, absorbs 9.9 by direct transitions. With only the radiative loss of a perfect absorber with that gap, a film's efficiency would be 15.5%.", "The remaining notes are on the crystal's structure and ground state.", "In our tests on crystals of molecules, so narrow a gap in r²SCAN+rVV10 was typically 25 to 40% narrower than HSE06's, which may itself be too narrow."]}, "run_times": {"this_property": ["HSE06 single point with band energies (64 atoms, 12 k-points, bands at 9 k-points): 68 s on 32 vCPUs (Intel Xeon).", "r²SCAN+rVV10 single point with independent-particle optics (64 atoms, 24 k-points, 12-point k-mesh for the optics, 321 bands, k·p interpolation between the k-points): 83 s on 16 vCPUs (Intel Xeon).", "r²SCAN+rVV10 single point with independent-particle optics (64 atoms, 24 k-points, 1 k-point for the optics, 88 empty bands): 60 s on 16 vCPUs (Intel Xeon).", "Together these used 74 vCPU-minutes."]}}